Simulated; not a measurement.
{"material": "amorphous Ge₂₂S₆₃Te₁₅", "family": "selector and phase-change alloys", "design": {"base": "S", "second": "Ge", "second_percent": 22, "third": "Te", "third_percent": 15, "fourth": null, "fourth_percent": 0}, "nominal_atomic_percent": {"Ge": 22.0, "S": 63.0, "Te": 15.0}, "method": "One cell of this glass, which learned potentials quenched from the melt and DFT then relaxed. One cell's values scatter about the glass's. The melts were cooled under a load, which was chosen to bring six trial glasses near their measured densities. So fast a quench leaves more disorder than a real glass has, and the composition may really crystallise or unmix. VASP then calculated the cells in r²SCAN+rVV10 at one k-point, without spin. A cell counts as relaxed if no force is over 0.15 eV/Å. A learned potential proposes how the ions follow a strain or a field, and directions in which it slides are pinned. That can leave one cell's modulus a fifth too high. The moduli are Voigt's averages, an upper bound. Neighbours are counted within 0.4 Å of the sum of their covalent radii but not across four-membered rings, and their means are over the atoms. The mean bond length averages each kind of bond's median. The formation energy is from the elements' crystals and molecules, whose runs had their own cutoff and k-meshes, with no correction. The electrons' responses are plain r²SCAN's. The spectrum is of independent electrons on a finer mesh, with the empty bands raised by HSE06's shift. Tauc's line is fitted where α is 100,000 to 400,000 per cm. The index is at 1550 nm, from that spectrum alone. The index leaves out the defects' absorption, below the Tauc gap or under 0.25 eV in r²SCAN. A nearly gapless cell's index can be a fifth from the others'.", "check_against_measurements": {"summary": "Against measurements on chalcogenide films and glasses, this method's mean error, and its root-mean-square error in a change, were: density 3% low and 4% (32 cases, and 1 with no value); Young's modulus 14% low and 20% (32 cases); index 7% high and 11% (18 cases); dielectric constant κ 4% high and 24% (8 cases, and 2 with no value); Tauc gap 22% low and 29% (27 cases). Over amorphous materials of all sorts, they were 1% high and 2% for 50 bond lengths, and 1% high and 13% for 53 coordination numbers. Between like materials the Tauc gap did no better than predicting no change. There were too few cases to judge dielectric constant κ. No formation energy or thermal conductivity was compared.", "properties": {"density": {"bar": "met", "least_change_taken_as_resolved": "10%"}, "Young's modulus": {"bar": "missed, with an error in a change of 20%, against a bar of 13% and 44% for predicting no change", "least_change_taken_as_resolved": "22%"}, "refractive index": {"bar": "missed, with an error in a change of 11%, against a bar of 3.5% and 22% for predicting no change", "least_change_taken_as_resolved": "13%"}, "mean bond length": {"bar": "missed, with an error in a change of 2.7% among films, against a bar of 2% and 22% for predicting no change", "least_change_taken_as_resolved": "4%"}, "mean coordination number": {"bar": "missed, with an error in a change of 13% (15% among films), against a bar of 10% and 69% for predicting no change", "least_change_taken_as_resolved": "17%"}}, "failed": {"Tauc gap, between like materials": "an error in a change of 29%, against a bar of 9% and 24% for predicting no change"}}, "atoms_in_the_cell": {"Ge": 22, "S": 63, "Te": 15}, "density_g_per_cm3": 2.96, "youngs_modulus_gpa": 10.622, "mean_coordination": 2.5, "mean_bond_length_angstrom": 2.286, "formation_energy_ev_per_atom": -0.144, "bulk_modulus_gpa": 9.414, "shear_modulus_gpa": 4.048, "failures": [], "structure_from_the_learned_potential": {"cubic_cell_side_angstrom": 14.48, "positions_angstrom": {"Ge": [[9.148, 7.076, 13.901], [1.184, 4.642, 0.624], [1.046, 8.007, 10.394], [10.469, 2.378, 2.248], [1.884, 13.265, 8.469], [5.298, 5.635, 11.199], [2.451, 2.38, 2.757], [13.539, 0.513, 8.11], [3.035, 7.245, 13.31], [1.013, 5.235, 4.014], [6.333, 0.705, 8.228], [7.125, 1.899, 2.88], [13.216, 10.313, 4.132], [11.676, 1.18, 5.461], [8.576, 2.496, 6.278], [9.022, 13.111, 13.008], [0.659, 1.331, 14.468], [1.815, 2.321, 8.871], [2.291, 5.801, 9.039], [6.151, 8.671, 13.212], [5.05, 2.472, 10.087], [10.181, 4.954, 1.109]], "S": [[14.173, 4.841, 2.275], [3.838, 5.25, 12.785], [12.876, 8.062, 12.591], [5.879, 3.866, 5.116], [2.644, 0.63, 13.737], [14.165, 12.877, 8.417], [2.94, 2.701, 10.757], [9.24, 11.276, 11.766], [10.903, 13.897, 6.639], [13.86, 9.3, 2.231], [0.939, 5.81, 10.814], [11.474, 3.242, 0.441], [0.593, 1.262, 2.218], [9.851, 12.582, 0.553], [0.311, 3.339, 13.517], [13.826, 1.279, 6.027], [4.584, 8.085, 0.213], [4.528, 5.861, 9.13], [7.656, 10.464, 8.622], [10.044, 4.326, 3.248], [14.103, 5.732, 5.728], [1.77, 4.188, 7.621], [3.168, 3.747, 1.166], [6.928, 13.792, 13.407], [5.999, 13.376, 6.919], [8.608, 1.577, 1.284], [5.145, 2.575, 7.87], [4.044, 0.946, 3.488], [4.034, 9.136, 5.628], [8.432, 1.443, 8.232], [6.315, 3.991, 3.125], [8.257, 5.104, 14.464], [6.481, 3.75, 11.226], [13.231, 8.896, 5.867], [2.403, 0.718, 7.439], [9.931, 0.4, 11.994], [12.703, 7.056, 5.063], [2.79, 11.653, 7.344], [5.415, 0.724, 1.983], [6.665, 7.387, 11.455], [5.558, 10.648, 12.388], [9.907, 7.05, 11.753], [7.789, 0.981, 4.821], [14.264, 1.9, 9.688], [8.004, 8.908, 14.442], [7.052, 12.279, 3.361], [1.783, 7.851, 8.284], [4.62, 9.687, 3.662], [11.285, 11.345, 3.847], [10.728, 3.069, 6.127], [1.225, 6.8, 0.037], [11.332, 0.342, 8.439], [10.898, 7.028, 0.849], [2.64, 8.83, 11.791], [1.442, 11.98, 3.088], [7.553, 4.496, 6.125], [2.083, 3.387, 4.692], [0.132, 11.994, 4.692], [11.812, 6.407, 12.027], [11.559, 0.732, 3.274], [2.58, 13.494, 10.561], [2.653, 6.63, 3.346], [5.801, 0.384, 10.358]], "Te": [[2.439, 12.736, 13.986], [9.65, 9.543, 3.912], [11.179, 10.66, 14.435], [5.174, 11.603, 8.321], [4.19, 6.794, 5.229], [7.915, 11.059, 5.339], [1.882, 9.58, 2.776], [4.669, 12.107, 3.672], [13.613, 11.704, 0.778], [13.291, 9.275, 10.545], [12.875, 14.391, 14.28], [6.026, 11.851, 14.456], [8.92, 12.19, 9.537], [0.825, 12.321, 11.784], [12.195, 13.989, 11.639]]}}, "structure_relaxed_by_dft": {"cubic_cell_side_angstrom": 14.586, "positions_angstrom": {"Ge": [[9.158, 7.2, 14.062], [1.24, 4.549, 0.727], [1.034, 8.025, 10.762], [10.543, 2.395, 2.215], [1.897, 13.485, 8.263], [5.29, 5.685, 11.371], [2.522, 2.289, 2.861], [13.591, 0.626, 8.117], [3.11, 7.21, 13.601], [1.182, 5.217, 4.088], [6.348, 0.847, 8.128], [7.183, 1.899, 2.783], [13.287, 10.4, 4.13], [11.713, 1.288, 5.475], [8.602, 2.618, 6.199], [9.12, 13.169, 13.108], [0.705, 1.254, 0.028], [1.813, 2.398, 8.888], [2.228, 5.874, 9.263], [6.158, 8.762, 13.424], [5.06, 2.566, 10.066], [10.208, 4.982, 1.077]], "S": [[14.368, 4.762, 2.41], [3.867, 5.22, 12.975], [12.972, 7.833, 12.98], [5.889, 3.91, 4.96], [2.616, 0.523, 13.704], [14.265, 13.098, 8.272], [2.956, 2.778, 10.779], [9.252, 11.398, 11.781], [10.944, 14.135, 6.689], [13.922, 9.304, 2.262], [0.936, 5.809, 11.095], [11.554, 3.296, 0.423], [0.682, 1.159, 2.271], [9.945, 12.518, 0.518], [0.346, 3.302, 13.708], [13.866, 1.468, 6.052], [4.695, 8.034, 0.364], [4.473, 6.027, 9.33], [7.677, 10.864, 8.601], [10.048, 4.326, 3.214], [14.37, 5.875, 5.756], [1.739, 4.337, 7.742], [3.23, 3.641, 1.246], [7.02, 13.905, 13.488], [6.086, 13.68, 6.757], [8.699, 1.564, 1.21], [5.148, 2.757, 7.855], [4.162, 0.875, 3.555], [3.845, 9.031, 5.874], [8.451, 1.628, 8.176], [6.371, 3.994, 2.973], [8.307, 5.172, 14.481], [6.485, 3.806, 11.268], [13.246, 8.941, 5.849], [2.399, 0.901, 7.352], [10.075, 0.387, 12.191], [12.926, 7.099, 4.978], [2.794, 11.973, 7.047], [5.473, 0.641, 1.995], [6.678, 7.427, 11.691], [5.449, 10.724, 12.63], [9.947, 7.285, 11.934], [7.875, 1.059, 4.751], [14.384, 1.939, 9.734], [8.034, 9.047, 0.034], [7.035, 12.018, 3.395], [1.654, 7.944, 8.601], [4.426, 9.647, 3.936], [11.368, 11.44, 3.802], [10.759, 3.201, 6.084], [1.317, 6.738, 0.248], [11.384, 0.499, 8.473], [10.877, 7.094, 0.937], [2.695, 8.813, 12.107], [1.514, 11.861, 3.089], [7.541, 4.597, 5.968], [2.137, 3.311, 4.805], [0.167, 12.056, 4.63], [11.751, 6.386, 12.186], [11.636, 0.784, 3.29], [2.592, 13.719, 10.371], [2.956, 6.482, 3.438], [5.834, 0.468, 10.262]], "Te": [[2.406, 12.726, 13.749], [9.763, 9.62, 3.913], [11.326, 10.653, 14.399], [5.298, 11.815, 8.06], [4.336, 6.734, 5.421], [8.032, 11.002, 5.441], [1.91, 9.463, 2.932], [4.693, 12.083, 3.811], [13.745, 11.472, 0.803], [13.448, 9.353, 11.178], [13.107, 14.38, 14.399], [5.982, 12.066, 14.575], [9.12, 12.443, 9.582], [0.802, 12.548, 11.5], [12.35, 14.133, 11.769]]}}, "run_times": ["melt and quench on a learned NEP in LAMMPS, and an anneal on PET-MAD-S 1.6, 6 runs (100 atoms): 906 to 940 s each on 4 vCPUs (AMD EPYC).", "r²SCAN+rVV10 relaxation in VASP, 6 runs (100 atoms): 739 to 1,735 s each on 16 vCPUs (AMD EPYC, Intel Xeon).", "r²SCAN response to a field in VASP, 2 runs (100 atoms): 1,862 to 3,242 s each on 16 vCPUs (AMD EPYC).", "r²SCAN+rVV10 force constants in VASP, 2 runs (100 atoms): 829 to 977 s each on 16 vCPUs (AMD EPYC).", "r²SCAN+rVV10 elastic constants in VASP, 6 runs (100 atoms): 1,189 to 1,757 s each on 16 vCPUs (AMD EPYC).", "HSE06 levels in VASP, 4 runs (100 atoms): 183 to 861 s each on 16 vCPUs (AMD EPYC).", "r²SCAN optical spectrum in VASP, 4 runs (100 atoms): 401 to 1,154 s each on 16 vCPUs (AMD EPYC, Intel Xeon).", "r²SCAN response to a field in VASP, with no result, 2 runs: 72 to 177 s each on 16 vCPUs (AMD EPYC, Intel Xeon)."]}